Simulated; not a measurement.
{"material": "Zn0.67Mg0.33O with Ga on 12.5% of the cation sites and compensating vacancies on 6.25% of the cation sites, stress-free", "series": ["Zn0.67Mg0.33O with 6 X on cation sites and 3 cation vacancies, in a cell of 48 formula units, stress-free: the element X changes", "Zn0.67Mg0.33O with 2n Ga on cation sites and n cation vacancies, in a cell of 48 formula units, stress-free: the number n changes"], "method": "Plane-wave PAW DFT in our DFT code, with static nuclei, in a neutral periodic cell of 48 formula units, Zn23Mg16Ga6O48. Structures were searched with the learned potential PET-MAD, which also proposed the steps, and relaxed on r²SCAN+rVV10's forces at the k-point (¼, ¼, ¼). Values in r²SCAN, PBEsol and LDA are each relaxed again in that functional, on its own lattice, and HSE06's are single points on the r²SCAN+rVV10 structures. Energies, gaps and charges are taken on four k-points that include Γ, after a search for lower electronic states, which also tries spin in the main method, and in the others if the gap is narrow. A gap is between the last filled and the first empty level there, a defect's included. The smooth cutoff is centred at 570 eV, or 510 eV in HSE06. The cell's size and c/a are free, and it keeps its hexagonal or cubic shape. The cations are in one fixed quasi-random arrangement. Coordinations are Hoppe's effective ones, with their weighted bond lengths. PET-MAD tried each compensating vacancy or guest anion on each site in turn, separately in each stress-free phase. The layered structure is the wurtzite's own cell, relaxed with each column's mean buckling held at zero, so it needn't be a minimum. Rock salt and zinc blende have a quasi-random arrangement of their own. Two cells' levels are lined up by the mean electrostatic potential at their O atoms. There is no vibrational, surface or interface energy.", "known_errors": ["The checks against measurements give mean differences, for r²SCAN+rVV10 unless another method is named. Our marks were set beforehand. A value's is in brackets, and changes between compositions or stresses have to be within 50% of their size, with 80% going the right way.", "The lattice constant a, against AlScN and GaScN films: 0.8% off on 13 values (mark 1%); the changes are 31% off; 9 of 9 go the right way. This met our marks.", "The ratio c/a, against AlScN, AlBN, GaScN and ZnMgO films: 0.9% off on 20 values (mark 1.5%); the changes are 33% off; 12 of 12 go the right way. This met our marks.", "The HSE06 gap, against AlScN, AlBN, AlYN and ZnMgO films: 12% off on 13 values (mark 10%); the changes are 39% off; 7 of 8 go the right way. This missed our marks.", "The dopant's share past which rock salt is lower than wurtzite, against where it first appears in films: 33% off on 4 values (mark 25%). This missed our marks. It's 49% against 35 to 40% in AlScN, 37% against 58% in ZnMgO, and 19% against 30% in AlCrN.", "Other dopants weren't checked, nor the effects of vacancies or strain.", "VASP's r²SCAN+rVV10 differs by 1% on 7 energies (of 339 meV per formula unit on average).", "In undoped crystals, on 33 energies (of 350 meV per formula unit on average), the differences from the RPA are 3% for r²SCAN+rVV10, 5% for r²SCAN, 9% for PBEsol, 6% for LDA and 4% for HSE06.", "A doped cell's stress-free phases are searched twice, the second time harder. So a lower form may remain.", "Another quasi-random arrangement of the dopants changed 36 energies between phases by 5% on average, and 27 meV per formula unit at most."], "energy_over_the_wurtzite_phase_meV_per_formula_unit": {"layered hexagonal (held flat)": {"r²SCAN+rVV10": 1.4, "r²SCAN": 12.7, "PBEsol": 12.3, "LDA": 3.2, "HSE06": 25.5, "methods_agree_on_the_sign": "too close to tell"}, "rock salt": {"r²SCAN+rVV10": -53.7, "r²SCAN": -6.8, "PBEsol": -4.7, "LDA": -35.1, "HSE06": 43.1, "methods_agree_on_the_sign": "no"}, "zinc blende": {"r²SCAN+rVV10": 44.1, "r²SCAN": 43.1, "PBEsol": 37.8, "LDA": 39.0, "HSE06": 46.0, "methods_agree_on_the_sign": "yes"}}, "lowest_of_these": {"r²SCAN+rVV10": "rock salt", "r²SCAN": "rock salt", "PBEsol": "rock salt", "LDA": "rock salt", "HSE06": "wurtzite"}, "changes": {"from": "ZnO with Mg on 33.3% of the cation sites, stress-free", "the layered hexagonal (held flat) phase's energy over the wurtzite phase's, in meV per formula unit": {"r²SCAN+rVV10": -40.8, "r²SCAN": -41.0, "PBEsol": -43.0, "LDA": -46.7, "HSE06": -41.9, "methods_agree_on_the_sign": "yes"}, "the rock salt phase's energy over the wurtzite phase's, in meV per formula unit": {"r²SCAN+rVV10": -69.2, "r²SCAN": -71.8, "PBEsol": -77.6, "LDA": -85.9, "HSE06": -73.5, "methods_agree_on_the_sign": "yes"}, "the zinc blende phase's energy over the wurtzite phase's, in meV per formula unit": {"r²SCAN+rVV10": 15.7, "r²SCAN": 14.3, "PBEsol": 13.2, "LDA": 15.2, "HSE06": 12.4, "methods_agree_on_the_sign": "yes"}, "the wurtzite phase's gap, in eV": {"r²SCAN+rVV10": -0.18, "r²SCAN": -0.21, "PBEsol": -0.23, "LDA": -0.2, "HSE06": -0.29, "methods_agree_on_the_sign": "yes"}, "the wurtzite phase's last filled and first empty levels, in eV": {"HSE06": [0.44, 0.15]}}, "phases": {"wurtzite": {"search": "PET-MAD relaxed 232 starts, of which 175 kept this phase, and r²SCAN+rVV10 refined 18.", "r²SCAN+rVV10": {"a_A": 3.248, "c_A": 5.074, "c_over_a": 1.562, "mean_u": 0.3981, "least_and_most_buckling_of_a_column_A": [-0.08, 0.63], "volume_per_cation_site_A3": 23.18, "by_element": {"Zn": {"coordination": 3.9, "bond_A": 1.967, "bader_charge_e": 1.28}, "Mg": {"coordination": 4.0, "bond_A": 1.96, "bader_charge_e": 1.74}, "Ga": {"coordination": 4.0, "bond_A": 1.86, "bader_charge_e": 1.92}, "O": {"coordination": 3.7, "bond_A": 1.945, "bader_charge_e": -1.43}}}, "r²SCAN": {"a_A": 3.254, "c_A": 5.103}, "PBEsol": {"a_A": 3.255, "c_A": 5.107}, "LDA": {"a_A": 3.217, "c_A": 5.04}, "gap_eV": {"r²SCAN+rVV10": 1.85, "r²SCAN": 1.86, "PBEsol": 1.25, "LDA": 1.39, "HSE06": 3.05}, "lowest_sites_found": [{"what": "cation vacancy", "bonded_sites": ["O", "O", "O", "O"], "nearest_dopant_A": 3.2, "nearest_vacancy_A": 4.5}, {"what": "cation vacancy", "bonded_sites": ["O", "O", "O", "O"], "nearest_dopant_A": 3.2, "nearest_vacancy_A": 3.2}, {"what": "cation vacancy", "bonded_sites": ["O", "O", "O", "O"], "nearest_dopant_A": 3.2, "nearest_vacancy_A": 3.2}]}, "layered hexagonal (held flat)": {"r²SCAN+rVV10": {"a_A": 3.431, "c_A": 4.301, "c_over_a": 1.254, "mean_u": 0.5, "least_and_most_buckling_of_a_column_A": [0.0, 0.0], "volume_per_cation_site_A3": 21.92, "by_element": {"Zn": {"coordination": 4.6, "bond_A": 2.032, "bader_charge_e": 1.31}, "Mg": {"coordination": 4.7, "bond_A": 2.018, "bader_charge_e": 1.74}, "Ga": {"coordination": 4.5, "bond_A": 1.913, "bader_charge_e": 1.94}, "O": {"coordination": 4.3, "bond_A": 2.007, "bader_charge_e": -1.45}}}, "r²SCAN": {"a_A": 3.44, "c_A": 4.313}, "PBEsol": {"a_A": 3.441, "c_A": 4.322}, "LDA": {"a_A": 3.401, "c_A": 4.265}, "gap_eV": {"r²SCAN+rVV10": 1.73, "r²SCAN": 1.78, "PBEsol": 1.2, "LDA": 1.3, "HSE06": 2.96}, "last_filled_and_first_empty_levels'_shifts_from_the_wurtzite_phase_eV": {"HSE06": [0.19, 0.1]}}, "rock salt": {"search": "PET-MAD relaxed 211 starts, of which 211 kept this phase, and r²SCAN+rVV10 refined 8.", "r²SCAN+rVV10": {"a_A": 4.217, "volume_per_cation_site_A3": 18.75, "by_element": {"Zn": {"coordination": 5.7, "bond_A": 2.107, "bader_charge_e": 1.33}, "Mg": {"coordination": 5.9, "bond_A": 2.095, "bader_charge_e": 1.75}, "Ga": {"coordination": 5.4, "bond_A": 1.983, "bader_charge_e": 1.96}, "O": {"coordination": 5.4, "bond_A": 2.083, "bader_charge_e": -1.46}}}, "r²SCAN": {"a_A": 4.229}, "PBEsol": {"a_A": 4.233}, "LDA": {"a_A": 4.181}, "gap_eV": {"r²SCAN+rVV10": 2.33, "r²SCAN": 2.34, "PBEsol": 1.63, "LDA": 1.83, "HSE06": 3.5}, "last_filled_and_first_empty_levels'_shifts_from_the_wurtzite_phase_eV": {"HSE06": [0.14, 0.6]}, "lowest_sites_found": [{"what": "cation vacancy", "bonded_sites": ["O", "O", "O", "O", "O", "O"], "nearest_dopant_A": 3.0, "nearest_vacancy_A": 3.0}, {"what": "cation vacancy", "bonded_sites": ["O", "O", "O", "O", "O", "O"], "nearest_dopant_A": 3.0, "nearest_vacancy_A": 3.0}, {"what": "cation vacancy", "bonded_sites": ["O", "O", "O", "O", "O", "O"], "nearest_dopant_A": 3.0, "nearest_vacancy_A": 3.0}]}, "zinc blende": {"search": "PET-MAD relaxed 211 starts, of which 211 kept this phase, and r²SCAN+rVV10 refined 6.", "r²SCAN+rVV10": {"a_A": 4.537, "volume_per_cation_site_A3": 23.35, "by_element": {"Zn": {"coordination": 3.9, "bond_A": 1.964, "bader_charge_e": 1.27}, "Mg": {"coordination": 3.9, "bond_A": 1.959, "bader_charge_e": 1.73}, "Ga": {"coordination": 3.9, "bond_A": 1.856, "bader_charge_e": 1.9}, "O": {"coordination": 3.7, "bond_A": 1.943, "bader_charge_e": -1.42}}}, "r²SCAN": {"a_A": 4.551}, "PBEsol": {"a_A": 4.552}, "LDA": {"a_A": 4.497}, "gap_eV": {"r²SCAN+rVV10": 1.61, "r²SCAN": 1.64, "PBEsol": 1.07, "LDA": 1.17, "HSE06": 2.8}, "last_filled_and_first_empty_levels'_shifts_from_the_wurtzite_phase_eV": {"HSE06": [0.12, -0.13]}, "lowest_sites_found": [{"what": "cation vacancy", "bonded_sites": ["O", "O", "O", "O"], "nearest_dopant_A": 3.2, "nearest_vacancy_A": 4.5}, {"what": "cation vacancy", "bonded_sites": ["O", "O", "O", "O"], "nearest_dopant_A": 3.2, "nearest_vacancy_A": 4.5}, {"what": "cation vacancy", "bonded_sites": ["O", "O", "O", "O"], "nearest_dopant_A": 3.2, "nearest_vacancy_A": 5.6}]}}, "r²SCAN+rVV10_structure_of_the_wurtzite_phase": {"cell_A": [[9.744, 0.0, 0.0], [0.0, 11.252, 0.0], [0.0, 0.0, 10.147]], "fractional_positions": {"Zn": "0.9989 0.9995 0.9939; 0.1675 0.2456 0.9987; 0.0004 0.1657 0.2291; 0.0074 0.0016 0.5076; 0.1661 0.9182 0.2549; 0.0004 0.6643 0.7522; 0.1669 0.9153 0.7554; 0.3338 0.1701 0.2553; 0.4991 0.4149 0.2685; 0.5067 0.2507 0.5068; 0.3349 0.4978 0.0058; 0.4970 0.7514 0.0036; 0.5008 0.9173 0.2553; 0.4990 0.7463 0.5046; 0.5007 0.9166 0.7542; 0.8305 0.2528 0.0025; 0.6653 0.1660 0.2490; 0.6636 0.9966 0.5082; 0.8384 0.2356 0.4907; 0.6803 0.1754 0.7525; 0.8321 0.9172 0.2534; 0.6680 0.6640 0.7474; 0.8386 0.9250 0.7532", "Mg": "0.1626 0.4179 0.2586; 0.9956 0.4972 0.9937; 0.1633 0.7490 0.0018; 0.1652 0.7496 0.5062; 0.3324 0.0021 0.0032; 0.5000 0.2525 0.9982; 0.3329 0.9983 0.5040; 0.3322 0.1654 0.7499; 0.5100 0.4172 0.7364; 0.3331 0.6658 0.2540; 0.3312 0.4968 0.5033; 0.3336 0.6645 0.7570; 0.6685 0.0009 0.9981; 0.8288 0.4210 0.2737; 0.8333 0.7479 0.0004; 0.6625 0.6666 0.2562", "Ga": "0.1645 0.2528 0.5011; 0.1608 0.4149 0.7462; 0.9967 0.6664 0.2559; 0.8334 0.4269 0.6432; 0.6648 0.4979 0.0032; 0.8313 0.7537 0.5030", "O": "0.9987 0.9927 0.1962; 0.1710 0.2554 0.1955; 0.0165 0.1643 0.4370; 0.1758 0.4051 0.4460; 0.0048 0.9874 0.6933; 0.1814 0.2637 0.6839; 0.9968 0.1673 0.9857; 0.1677 0.4162 0.9341; 0.9980 0.5099 0.1979; 0.1575 0.7424 0.1989; 0.9913 0.6893 0.4360; 0.1713 0.9133 0.4463; 0.9974 0.4934 0.7164; 0.1684 0.7442 0.6987; 0.9984 0.6657 0.9476; 0.1691 0.9141 0.9510; 0.3333 0.0011 0.1977; 0.4990 0.2518 0.1923; 0.3249 0.1663 0.4534; 0.4928 0.4122 0.4559; 0.3341 0.9984 0.6971; 0.5008 0.2476 0.7025; 0.3352 0.1673 0.9428; 0.5065 0.4225 0.9412; 0.3305 0.4998 0.1982; 0.4976 0.7496 0.1979; 0.3298 0.6643 0.4477; 0.4975 0.9154 0.4492; 0.3248 0.4967 0.7012; 0.4999 0.7470 0.7011; 0.3308 0.6654 0.9502; 0.4995 0.9168 0.9492; 0.6673 0.9969 0.1924; 0.8302 0.2561 0.2086; 0.6636 0.1579 0.4429; 0.8422 0.4092 0.4621; 0.6674 0.0019 0.7021; 0.8267 0.2658 0.6820; 0.6652 0.1671 0.9480; 0.8230 0.4211 0.9708; 0.6614 0.5023 0.1912; 0.8378 0.7428 0.1955; 0.6741 0.6892 0.4430; 0.8346 0.9144 0.4498; 0.6817 0.5000 0.7139; 0.8350 0.7495 0.6876; 0.6654 0.6595 0.9525; 0.8308 0.9114 0.9465"}}, "run_times": ["one phase's search with PET-MAD, and its r²SCAN+rVV10 relaxations in our DFT code, 6 runs (93 atoms): 312 to 1,304 s each on 8 vCPUs (Intel Xeon).", "one route's r²SCAN+rVV10 relaxations and elastic bands in our DFT code, with starts and steps from PET-MAD (93 atoms): 736 s on 8 vCPUs (AMD EPYC).", "r²SCAN+rVV10 single points in our DFT code, with a search for lower electronic states and Bader charges (93 atoms): 808 s on 8 vCPUs (AMD EPYC).", "the phases, bands and saddle relaxed again in r²SCAN, in our DFT code, with steps from PET-MAD (93 atoms): 908 s on 8 vCPUs (AMD EPYC).", "r²SCAN single points in our DFT code, with a search for lower electronic states (93 atoms): 116 s on 8 vCPUs (AMD EPYC).", "the phases, bands and saddle relaxed again in PBEsol, in our DFT code, with steps from PET-MAD (93 atoms): 519 s on 8 vCPUs (AMD EPYC).", "PBEsol single points in our DFT code, with a search for lower electronic states (93 atoms): 87 s on 8 vCPUs (AMD EPYC).", "the phases, bands and saddle relaxed again in LDA, in our DFT code, with steps from PET-MAD (93 atoms): 675 s on 8 vCPUs (AMD EPYC).", "LDA single points in our DFT code, with a search for lower electronic states (93 atoms): 154 s on 8 vCPUs (AMD EPYC 9755).", "HSE06 single points in our DFT code, with a search for lower electronic states, 2 runs (93 atoms): 12 to 40 s each on one H100."]}